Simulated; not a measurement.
{"series": "A metal's adatom takes a ligand from the terrace and desorbs (the metal and its face: Mo on Mo(110); the element that it takes: F; the atoms of that element that it already has: 2; the atoms of that element on the cell's terrace: 1)", "what_changes": "its other ligands, which are O atoms", "about": "These values are gathered from the members' own records, and the series may have further members that aren't given here. A pair of members is compared in the methods that have both. The methods disagree on it if two put it in opposite orders, each by more than any stated margin, and it's otherwise too close to tell if one is within that margin. Signs are counted likewise. A percentage is null where the mean size is within the margin. Agreement between methods doesn't show that they're right.", "quantities": [{"quantity": "the barrier to the ligand's uptake, from the lowest earlier minimum, in eV", "methods_and_checks": ["Plane-wave PAW DFT on slabs in the DFT code, with no zero-point terms. A learned potential proposed the structures, r²SCAN+rVV10 converged them, and any other method is a single point on those. This sort of step hasn't been checked against measurements. In a related check of 14 measured bonds of H, O, Cl and I atoms to metals, r²SCAN+rVV10 overbound by a mean 12% (28% in the four with a halogen), where RPBE erred by 5%. RPBE has no dispersion term, so can put a state that dispersion binds, as it does a large adsorbed molecule, far too high. The methods' agreement is therefore also counted without it. Each member's path starts from just one arrangement. So a difference of several tenths of an eV, or as much as a barrier itself, may only reflect the side from which the ligand comes, or a missed path."], "members": [{"member": "0", "note": "Its own record lists a doubt. The barrier counts from before a move of 2.7 Å to the path's start, whose own saddle wasn't located. Its path ends 0.28 eV above the lowest adsorbed product found. ", "r²SCAN+rVV10": 0.92, "rev-vdW-DF2": 0.85, "RPBE": 0.85}, {"member": "1", "note": "Its own record lists a doubt. It counts from a form of the surface 0.18 eV below the prepared one. The barrier counts from before a move of 2.6 Å to the path's start, whose own saddle wasn't located. Its path ends 0.24 eV above the lowest adsorbed product found. ", "r²SCAN+rVV10": 0.71, "rev-vdW-DF2": 0.68, "RPBE": 0.71}], "agreement": {"margin": 0.03, "all methods but RPBE": {"on_each_member's_sign": {"agree": 2, "disagree": 0}, "on_each_pair's_order": {"agree": 1, "disagree": 0}}, "all methods": {"on_each_member's_sign": {"agree": 2, "disagree": 0}, "on_each_pair's_order": {"agree": 1, "disagree": 0}}, "rev-vdW-DF2 against r²SCAN+rVV10": {"on_each_member's_sign": {"agree": 2, "disagree": 0}, "on_each_pair's_order": {"agree": 1, "disagree": 0}, "mean_difference": -0.05, "mean_absolute_difference_as_percent_of_the_mean_size": 6.1, "mean_absolute_difference_in_changes_between_members_as_percent_of_their_mean_size": 19.0}, "RPBE against r²SCAN+rVV10": {"on_each_member's_sign": {"agree": 2, "disagree": 0}, "on_each_pair's_order": {"agree": 1, "disagree": 0}, "mean_difference": -0.035, "mean_absolute_difference_as_percent_of_the_mean_size": 4.3, "mean_absolute_difference_in_changes_between_members_as_percent_of_their_mean_size": 33.3}}}, {"quantity": "the reaction energy of the ligand's uptake, to the lowest adsorbed product found, in eV", "methods_and_checks": ["Plane-wave PAW DFT on slabs in the DFT code, with no zero-point terms. A learned potential proposed the structures, r²SCAN+rVV10 converged them, and any other method is a single point on those. This sort of step hasn't been checked against measurements. In a related check of 14 measured bonds of H, O, Cl and I atoms to metals, r²SCAN+rVV10 overbound by a mean 12% (28% in the four with a halogen), where RPBE erred by 5%. RPBE has no dispersion term, so can put a state that dispersion binds, as it does a large adsorbed molecule, far too high. The methods' agreement is therefore also counted without it."], "members": [{"member": "0", "note": "Its own record lists a doubt.", "r²SCAN+rVV10": 0.58, "rev-vdW-DF2": 0.5, "RPBE": 0.3}, {"member": "1", "note": "Its own record lists a doubt. It counts from a form of the surface 0.18 eV below the prepared one.", "r²SCAN+rVV10": 0.34, "rev-vdW-DF2": 0.24, "RPBE": 0.06}], "agreement": {"margin": 0.03, "all methods but RPBE": {"on_each_member's_sign": {"agree": 2, "disagree": 0}, "on_each_pair's_order": {"agree": 1, "disagree": 0}}, "all methods": {"on_each_member's_sign": {"agree": 2, "disagree": 0}, "on_each_pair's_order": {"agree": 1, "disagree": 0}}, "rev-vdW-DF2 against r²SCAN+rVV10": {"on_each_member's_sign": {"agree": 2, "disagree": 0}, "on_each_pair's_order": {"agree": 1, "disagree": 0}, "mean_difference": -0.09, "mean_absolute_difference_as_percent_of_the_mean_size": 19.6, "mean_absolute_difference_in_changes_between_members_as_percent_of_their_mean_size": 8.3}, "RPBE against r²SCAN+rVV10": {"on_each_member's_sign": {"agree": 2, "disagree": 0}, "on_each_pair's_order": {"agree": 1, "disagree": 0}, "mean_difference": -0.28, "mean_absolute_difference_as_percent_of_the_mean_size": 60.9, "mean_absolute_difference_in_changes_between_members_as_percent_of_their_mean_size": 0.0}}}, {"quantity": "the desorption energy of the lowest adsorbed product found, in eV", "methods_and_checks": ["Plane-wave PAW DFT on slabs in the DFT code, with no zero-point terms. A learned potential proposed the structures, r²SCAN+rVV10 converged them, and any other method is a single point on those. This sort of step hasn't been checked against measurements. In a related check of 14 measured bonds of H, O, Cl and I atoms to metals, r²SCAN+rVV10 overbound by a mean 12% (28% in the four with a halogen), where RPBE erred by 5%. RPBE has no dispersion term, so can put a state that dispersion binds, as it does a large adsorbed molecule, far too high. The methods' agreement is therefore also counted without it."], "members": [{"member": "0", "note": "Its own record lists a doubt.", "r²SCAN+rVV10": 4.25, "rev-vdW-DF2": 4.28, "RPBE": 3.03}, {"member": "1", "note": "Its own record lists a doubt.", "r²SCAN+rVV10": 4.55, "rev-vdW-DF2": 4.23, "RPBE": 2.87}], "agreement": {"margin": 0.03, "all methods but RPBE": {"on_each_member's_sign": {"agree": 2, "disagree": 0}, "on_each_pair's_order": {"agree": 0, "disagree": 1}}, "all methods": {"on_each_member's_sign": {"agree": 2, "disagree": 0}, "on_each_pair's_order": {"agree": 0, "disagree": 1}}, "rev-vdW-DF2 against r²SCAN+rVV10": {"on_each_member's_sign": {"agree": 2, "disagree": 0}, "on_each_pair's_order": {"agree": 0, "disagree": 1}, "mean_difference": -0.145, "mean_absolute_difference_as_percent_of_the_mean_size": 4.0, "mean_absolute_difference_in_changes_between_members_as_percent_of_their_mean_size": 116.7}, "RPBE against r²SCAN+rVV10": {"on_each_member's_sign": {"agree": 2, "disagree": 0}, "on_each_pair's_order": {"agree": 0, "disagree": 1}, "mean_difference": -1.45, "mean_absolute_difference_as_percent_of_the_mean_size": 33.0, "mean_absolute_difference_in_changes_between_members_as_percent_of_their_mean_size": 153.3}}}, {"quantity": "the reaction energy, to the product in the gas, in eV", "methods_and_checks": ["Plane-wave PAW DFT on slabs in the DFT code, with no zero-point terms. A learned potential proposed the structures, r²SCAN+rVV10 converged them, and any other method is a single point on those. This sort of step hasn't been checked against measurements. In a related check of 14 measured bonds of H, O, Cl and I atoms to metals, r²SCAN+rVV10 overbound by a mean 12% (28% in the four with a halogen), where RPBE erred by 5%. RPBE has no dispersion term, so can put a state that dispersion binds, as it does a large adsorbed molecule, far too high. The methods' agreement is therefore also counted without it."], "members": [{"member": "0", "note": "Its own record lists a doubt.", "r²SCAN+rVV10": 4.83, "rev-vdW-DF2": 4.77, "RPBE": 3.33}, {"member": "1", "note": "Its own record lists a doubt. It counts from a form of the surface 0.18 eV below the prepared one.", "r²SCAN+rVV10": 4.9, "rev-vdW-DF2": 4.47, "RPBE": 2.93}], "agreement": {"margin": 0.03, "all methods but RPBE": {"on_each_member's_sign": {"agree": 2, "disagree": 0}, "on_each_pair's_order": {"agree": 0, "disagree": 1}}, "all methods": {"on_each_member's_sign": {"agree": 2, "disagree": 0}, "on_each_pair's_order": {"agree": 0, "disagree": 1}}, "rev-vdW-DF2 against r²SCAN+rVV10": {"on_each_member's_sign": {"agree": 2, "disagree": 0}, "on_each_pair's_order": {"agree": 0, "disagree": 1}, "mean_difference": -0.245, "mean_absolute_difference_as_percent_of_the_mean_size": 5.0, "mean_absolute_difference_in_changes_between_members_as_percent_of_their_mean_size": 528.6}, "RPBE against r²SCAN+rVV10": {"on_each_member's_sign": {"agree": 2, "disagree": 0}, "on_each_pair's_order": {"agree": 0, "disagree": 1}, "mean_difference": -1.74, "mean_absolute_difference_as_percent_of_the_mean_size": 35.7, "mean_absolute_difference_in_changes_between_members_as_percent_of_their_mean_size": 671.4}}}]}